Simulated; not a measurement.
{"formula": "Sc3RuCu2", "space_group": "P4/mmm", "property": "plasma frequency and Fermi velocity", "method": {"name": "r²SCAN", "program": "The DFT code and BoltzTraP2 26.3.1", "known_error": "In our tests on 28 metals, its plasma frequencies missed the measured ones by 13% in the median and were mostly too high, most of all in the magnets Fe and FeSn, at 1.7 and 2.6 times the measured."}, "notes": ["BoltzTraP2 interpolated the bands from 480 irreducible k-points. The sums over the Fermi surface are at 300 K, without spin–orbit coupling. The plasma frequency is Drude's, unscreened. All electrons are taken to have one mean free path λ, which isn't calculated. Correlations that make electrons heavier are left out."], "values": {"plasma_frequency_eV": 5.23, "rms_fermi_velocity_1e5_m_per_s": 5.47, "resistivity_times_mean_free_path_1e-16_ohm_m2": 10.2, "lowest_plasma_frequency_eV": 5.01, "highest_plasma_frequency_eV": 5.65, "resistivity_times_mean_free_path_along_best_axis_1e-16_ohm_m2": 9.06, "resistivity_times_mean_free_path_along_worst_axis_1e-16_ohm_m2": 10.8}, "structure": {"cell": {"a": 3.221, "c": 9.697}, "sites": [["Sc", "1a", 0, 0, 0], ["Sc", "2g", 0, 0, 0.3409], ["Ru", "1d", 0.5, 0.5, 0.5], ["Cu", "2h", 0.5, 0.5, 0.1687]], "relaxed_in": "r²SCAN", "starting_structure": "a calculated one from the Alexandria database"}, "ground_state": {"method": "r²SCAN", "program": "dft", "energy_above_hull_meV_per_atom": 0, "magnetic_order": "none"}, "notes_on_the_results": {"notes": ["The plasma frequency is 5.01 eV in the ab plane and 5.65 along c, with a root mean square of 5.23. On their own k-mesh, these sums have 0.59 states per eV and atom at the Fermi level.", "The resistivity times λ is 10.8 × 10⁻¹⁶ Ω m² in the ab plane and 9.06 along c, with a harmonic mean of 10.2."]}, "run_times": {"this_property": ["r²SCAN single point with band energies, 4 runs (6 atoms, 432 k-points): from 10 s (bands at 84 k-points) to 27 s (bands at 320 k-points) on 4 vCPUs (AMD EPYC), summing to 77 s.", "r²SCAN single point with band energies (6 atoms, 432 k-points, bands at 480 k-points): 9 s on 16 vCPUs (AMD EPYC).", "BoltzTraP2, band interpolation and Boltzmann transport, 3 runs (6 atoms, 4 bands): from 6 s (84 irreducible k-points) to 7 s (198 irreducible k-points) on 4 vCPUs (AMD EPYC), summing to 19 s.", "Together these used 8.8 vCPU-minutes."]}}